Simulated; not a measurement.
{"formula": "IrO3", "space_group": "R-3c", "property": "surface energy and work function", "of": {"face": "(1 0 -1 0)", "terminations": ["0.5 O (out of IrO3), with half a plane of IrO3 at 1.39 Å and IrO3 at 2.78 Å beneath it as cut", "half a plane of IrO3, with IrO2.5 (out of IrO3) at 1.39 Å and IrO3 at 2.78 Å beneath it as cut"]}, "method": {"name": "r²SCAN on a slab", "program": "dft", "known_error": "In our r²SCAN tests, work functions were 0.2 eV too low on average and up to 0.7 (37 faces of 16 crystals), and five elements' mean surface energies within 21% of measurement; compounds' are untested."}, "notes": ["The surface stress is rough: in our test on one face of a metal, it went from 0.8 to 1.9 N/m with the mesh and the thickness.", "The cut isn't flat, but goes round some atoms.", "The cut breaks 13.0 Ir–O (1.90 Å) bonds per nm², for the two new faces together.", "The slab's two sides differ, so its energy and stress are their means, and any pair of numbers is in the order of the terminations.", "The slab is bare and stoichiometric. A learned potential (PET-OMat) chose its cut and starting positions, from which r²SCAN relaxed it, with its middle held. A reconstruction may have been missed, and no other thickness was tried.", "The values leave out spin–orbit coupling."], "caution": "Some of these results are doubtful; see the notes after them.", "structure": {"cell": {"a": 4.809, "c": 12.752}, "sites": [["Ir", "6b", 0, 0, 0], ["O", "18e", 0.3435, 0, 0.25]], "relaxed_in": "r²SCAN", "starting_structure": "a calculated one from the Open Quantum Materials Database", "slab": {"atoms": 64, "thickness_A": 11.1, "surface_cell": {"a": 4.81, "b": 12.75, "gamma": 90.0}}}, "values": {"mean_surface_energy_J_per_m2": 1.31, "work_function_eV": [6.97, 6.53], "mean_tensile_surface_stress_averaged_over_directions_N_per_m": -1.1, "outer_atoms_move_out_from_slab_middle_A": [{"O": -0.16}, {"O": {"least": 0.0, "greatest": 1.16}, "Ir": -0.11}]}, "ground_state": {"method": "r²SCAN", "program": "dft", "energy_above_hull_meV_per_atom": 110, "magnetic_order": "none"}, "notes_on_the_results": {"notes": ["Relaxing moves O atoms by up to 1.7 Å, so the values are of a face that has rearranged, and may no longer end as it was cut."]}, "run_times": {"this_property": ["The learned potential PET-OMat, first guess at the structure, which DFT may not use (8 atoms): 13 s on 4 vCPUs (Intel Xeon).", "The learned potential PET-OMat, screening and relaxations of candidate slabs, 3 runs (at most 112 atoms): from 90 s (1 face) to 13 min (13 faces) on 16 vCPUs (AMD EPYC), summing to 16 min.", "r²SCAN relaxation in a fixed cell, 2 runs (cell with vacuum): 4 s (40 atoms, 48 k-points, 6 steps) and 6 s (48 atoms, 40 k-points, 8 steps) on one H100 GPU.", "r²SCAN single point, 2 runs: 81 s (16 atoms, 1,428 k-points) and 2.7 min (40 atoms, 88 k-points, cell with vacuum) on 4 vCPUs.", "r²SCAN single point (8 atoms, 2,376 k-points): 4 s on one H100 GPU.", "r²SCAN single point (48 atoms, 84 k-points, cell with vacuum): 1.8 min on 16 vCPUs (Intel Xeon).", "r²SCAN relaxation in a fixed cell, 2 runs (cell with vacuum): 32 s (24 atoms, 64 k-points, 7 steps) and 2.4 min (64 atoms, 24 k-points, 10 steps) on 16 vCPUs (AMD EPYC).", "r²SCAN single point, 3 runs: from 38 s (24 atoms, 132 k-points, cell with vacuum) to 2.0 min (64 atoms, 60 k-points, cell with vacuum) on 16 vCPUs (AMD EPYC), summing to 3.2 min.", "r²SCAN single point (8 atoms, 2,244 k-points): 70 s on 4 vCPUs (AMD EPYC).", "Together these used 6.7 vCPU-hours and 14 s of an H100.", "These runs were for 4 cuts of its faces together."]}}